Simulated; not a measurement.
{"fragment": "CNH2", "formula": "CH2N", "face": "ε-TaN(10-11)", "about": "Part of a network of reactions for the thermal atomic layer deposition of TaN on itself. The slab was cut from the crystal at rev-vdW-DF2's lattice (a = 5.210, c = 2.913 Å), and is 9.2 Å thick, with its lowest 58% of atoms held and N outermost. In rev-vdW-DF2 it had the lowest surface energy of 12 endings with the film's own formula, of 4 low-index faces that aren't polar, each in its smallest cell. In rev-vdW-DF2's tests of this slab with Cl, CO and an adatom, a finer k-mesh than the energies' moved an energy of adsorption by up to 0.02 eV (0.7%), a wider cell (where the site was the same) by 0.006 eV (0.3%), and more held layers by 0.03 eV (1.1%), where the percentages are of those energies' mean size. Vibrations are taken on a rigid slab, so by the reduced mass the stretch of a bond to one of its N, other than H's, can be a quarter or more too low. The film is taken to be this form of the crystal, though it may grow in another, or be amorphous.", "method": "Plane-wave PAW DFT. rev-vdW-DF2 made the structures and vibrations, from starts that learned potentials proposed, and r²SCAN+rVV10, optB88-vdW and RPBE are single points on those structures. optB88-vdW is close kin to rev-vdW-DF2, so their agreement shows little, and RPBE has no dispersion, so it binds large fragments too weakly. A star marks what is adsorbed. Each fragment is alone in its cell on a clean face, where a film that grows is crowded and rough. Energies are electronic, with no zero-point energy unless they say so. The slab is Ta48N48, with its lowest 56 atoms held, in a cell of 1.12 nm² by 25 Å, with a dipole correction. Its k-mesh is 2×2 shifted for structures and 3×3 shifted for energies, which are extrapolated from a Gaussian smearing of 0.2 eV. Each energy had a search for lower electronic states. rev-vdW-DF2's also tested for a magnet, and the other methods have spin only where it found one. Free molecules and solids were relaxed in rev-vdW-DF2 too, in cells and meshes of their own, and each method has one cutoff for them and the slab. Atoms count as bonded within 1.22 times the sum of their covalent radii plus 0.1 Å, and hollows of different stacking aren't told apart. Wavenumbers are with the slab held still, so by the reduced mass the stretch of a bond to one of its atoms is too low, by up to about half where that atom is much the lighter.", "search": "The learned potential PET-MAD relaxed 40 starts, which were made by docking it at random sites. It then tried 16 changes to the lowest. Another learned potential relaxed 96 more starts. DFT relaxed 2 of the proposed structures.", "known_errors": ["Against 9 binding energies of H, O and small molecules on Ru, Rh and Ir, derived from measurements, the mean absolute error was 0.33 eV (29% of the mean size) in rev-vdW-DF2, 0.49 (43%) in r²SCAN+rVV10, 0.33 (29%) in optB88-vdW and 0.29 (25%) in RPBE. In rev-vdW-DF2, all of them were too strong. RPBE's error is mostly that of NH₃ and two alkanes, which it binds too weakly or not at all. In rev-vdW-DF2, 7 differences between them of over 0.2 eV (0.61 on average) were 25% off, and 100% had the right sign. So rev-vdW-DF2 missed our pass mark (0.2 eV and 25%, with differences under 50% off and 85% right in sign). Trends between faces are barely tested. No measured case had a halogen, a precursor or a large ligand, or was on Mo or a compound.", "A random 75 early fragments were searched again, about three times as hard and from another seed. In rev-vdW-DF2 that found a state over 0.1 eV lower (3% of a mean formation energy) in 6 of them, by at most 0.8 eV. The larger ones among them had had about 50 to 65 starts on PET-MAD, where later ones have 112."], "formation_energy_eV": {"reaction": "CH4(g) + NH3(g) → CNH2* + 2.5 H2(g)", "rev-vdW-DF2": 0.44, "r²SCAN+rVV10": 0.54, "optB88-vdW": 0.39, "RPBE": 1.15, "range": "0.76 eV, 121% of their mean size (0.15 eV without RPBE)", "signs": "agree"}, "in_rev-vdW-DF2": {"bonded": "C to 3 Ta; N to 1 Ta", "bonds_to_the_slab_Å": {"C1–Ta(s)": [2.12, 2.23, 2.35], "N2–Ta(s)": [2.31]}, "own_bonds_Å": {"C1–N2": 1.44, "N2–H3": 1.02, "N2–H4": 1.03}, "bader_charge_e": -1.02, "bader_charges_e": {"C1": -0.7, "N2": -1.09, "H3": 0.38, "H4": 0.38}, "work_function_eV": {"clean": 4.28, "with_it": 3.74}, "d_band_centre_of_the_bonded_atoms_when_clean_eV": 0.94, "largest_move_of_a_slab_atom_Å": 0.17, "wavenumbers_cm-1": "141 222 359 417 583 666 824 1065 1092 1570 3318 3408", "poses_and_their_eV_above_it_on_the_structures_mesh": [["C to 3 Ta; N to 1 Ta", 0.0], ["C to 3 Ta; N to 1 Ta", 0.13]], "structure_Å": "C1 0.00 0.00 0.42; N2 0.10 0.85 1.58; H3 -0.74 0.92 2.17; H4 0.95 0.80 2.15; Ta(s) 1.57 -0.67 -1.20; Ta(s) -1.77 -0.62 -0.77; Ta(s) 0.25 1.90 -0.47"}, "run_times": ["a search for a fragment's poses with the learned potential PET-MAD (100 atoms): 267 s on 16 vCPUs (Intel Xeon).", "relaxations with a learned potential, and not DFT (100 atoms): 19 s on one shared H100.", "rev-vdW-DF2 relaxation of a slab, 3 runs (96 to 100 atoms): 72 to 267 s each on 16 vCPUs (AMD EPYC).", "rev-vdW-DF2 single point on a slab, with a search for lower electronic states, 3 runs (96 to 100 atoms): 51 to 1,028 s each on 16 vCPUs (AMD EPYC, Intel Xeon).", "r²SCAN+rVV10 single point on a slab, with a search for lower electronic states, 2 runs (96 to 100 atoms): 350 to 514 s each on 16 vCPUs (Intel Xeon).", "optB88-vdW single point on a slab, with a search for lower electronic states, 2 runs (96 to 100 atoms): 78 to 155 s each on 16 vCPUs (AMD EPYC).", "RPBE single point on a slab, with a search for lower electronic states, 2 runs (96 to 100 atoms): 79 to 153 s each on 16 vCPUs (AMD EPYC, Intel Xeon).", "rev-vdW-DF2 force constants of an adsorbate by finite differences in the DFT code (100 atoms): 1,722 s on 16 vCPUs (Intel Xeon)."]}